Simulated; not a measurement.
{"formula": "LiZnN", "space_group": "F-43m", "property": "relaxed structure and ground state", "method": {"name": "RPBE", "program": "dft", "in_general": "The crystal is relaxed with density functional theory in a plane-wave PAW code, using RPBE, a GGA functional, with spin. DFT starts from a learned potential's guess (PET-MAD or PET-OMat) where that lies near the starting structure, and from the starting structure too where the guess goes far. A few collinear magnetic orders are tried wherever a moment survives, and the relaxation keeps the starting symmetry unless such an order lowers it. All this is at 0 K, for perfectly ordered crystals, without zero-point energy, spin–orbit coupling, a Hubbard U or long-range dispersion forces."}, "values": {"volume_Å3_per_atom": 10.29, "density_g_per_cm3": 4.64, "formation_energy_eV_per_atom": -0.143, "band_gap_eV": 0.41, "least_direct_gap_eV": 0.41, "magnetic_order": "none"}, "structure": {"cell": {"a": 4.979}, "sites": [["Li", "4a", 0, 0, 0], ["Zn", "4b", 0.5, 0.5, 0.5], ["N", "4c", 0.25, 0.25, 0.25]], "relaxed_in": "RPBE", "starting_structure": "a measured one from the Crystallography Open Database", "before_relaxation": {"space_group": "F-43m", "cell": {"a": 4.877}, "sites": [["Li", "4a", 0, 0, 0], ["Zn", "4b", 0.5, 0.5, 0.5], ["N", "4c", 0.25, 0.25, 0.25]]}}, "measured": ["Measured at an unlisted temperature: a = 4.877 Å (Juza and Hund, Naturwissenschaften 33, 121, 1946; COD 1528616). Cells that old were often given in kX units, and so may be 0.2% too short. The relaxed volume is 6.4% larger."], "notes_on_the_results": {"notes": ["Relaxed LiZnN: space group F-43m, 3 atoms in the primitive cell, 10.29 Å³ per atom, 4.64 g/cm³", "Neighbours: Li has 4 N at 2.16 Å and 6 Zn at 2.49 Å [LiN₄ tetrahedron]. Zn has 4 N at 2.16 Å and 6 Li at 2.49 Å [ZnN₄ tetrahedron]. N has 4 Zn at 2.16 Å and 4 Li at 2.16 Å [NZn₄Li₄ cube]. The shortest Li–Li distance is 3.52 Å and Zn–Zn 3.52 Å.", "Formation energy: −0.143 eV per atom, from bcc Li (space group Im-3m), hcp Zn (space group P6_3/mmc) and N₂ molecules.", "Magnetism: no moments survive from a start with parallel spins.", "Band gap (RPBE): 0.41 eV, direct, at Γ."]}, "run_times": {"this_calculation": ["RPBE single point, 3 runs (3 atoms): from 3 s (12×12×12 k-mesh) to 4 s (7×7×7 k-mesh, spin-polarised) on 4 vCPUs, summing to 10 s.", "RPBE relaxation (3 atoms, 9×9×9 k-mesh, 5 steps): 4 s on 4 vCPUs (Intel Xeon).", "RPBE single point with band energies, 2 runs (3 atoms, 9×9×9 k-mesh): 3 s (bands at 2 k-points) and 7 s (bands at 132 k-points) on 4 vCPUs.", "Together these used 96 vCPU-seconds."]}}